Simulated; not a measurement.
{"formula": "BaSrPd", "space_group": "F-43m", "property": "band gap", "method": {"name": "HSE06, without phonons or spin–orbit coupling", "program": "dft", "known_error": "In our tests HSE06 closed several narrow gaps, of up to 0.3 eV, and an optical one of 0.75 eV. A zero can also be false where the real crystal has a lower symmetry."}, "caution": "The crystal's structure or ground state is in some doubt; see the notes after the results.", "values": {"band_gap_eV": 0.0}, "structure": {"cell": {"a": 7.651}, "sites": [["Ba", "4a", 0, 0, 0], ["Sr", "4b", 0.5, 0.5, 0.5], ["Pd", "4c", 0.25, 0.25, 0.25]], "relaxed_in": "r²SCAN", "starting_structure": "a calculated one from the Open Quantum Materials Database"}, "ground_state": {"method": "r²SCAN", "program": "dft", "energy_above_hull_meV_per_atom": 58, "band_gap_eV": 0.0, "magnetic_order": "none"}, "notes_on_the_results": {"notes": ["The valence and conduction bands overlap, by at least 0.08 eV.", "The remaining notes are on the crystal's structure and ground state.", "The ground state's bands, in r²SCAN, touch or overlap only slightly, and that functional can close a real gap."]}, "run_times": {"this_property": ["HSE06 single point with band energies (3 atoms, 5×5×5 k-mesh, bands at 6 k-points): 14 s on 16 vCPUs (Intel Xeon)."]}}